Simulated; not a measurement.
{"formula": "(VO)2(C2O4)(OH)2·2H2O", "space_group": "P-1", "property": "band gap", "method": {"name": "HSE06, without phonons or spin–orbit coupling", "program": "dft", "known_error": "In our tests on seven magnetic oxides of Ti or V, HSE06's gap was 0.9 to 2.2 eV wider than the measured one."}, "notes": ["Whether the gap is direct is judged in the zone of the magnetic cell, which is twice as large as the crystal's primitive cell and folds its bands.", "Excitations within a partly filled d shell can absorb light far below this gap.", "The remaining notes are on the crystal's structure and ground state.", "r²SCAN+U+rVV10 can choose the wrong magnetic order, or give one to a crystal that really has none.", "A U can give moments to a compound with one d electron that really has none, as it does the metal SrVO₃, and VO₂, whose ions really pair."], "caution": "The crystal's structure or ground state is in some doubt; see the notes after the results.", "structure": {"cell": {"a": 5.114, "b": 5.582, "c": 7.134, "alpha": 76.1, "beta": 69.3, "gamma": 76.23}, "sites": [["V", "2i", 0.0584, 0.2089, 0.3122], ["H", "2i", 0.1666, 0.6378, 0.2936], ["H", "2i", 0.2351, 0.125, 0.6317], ["H", "2i", 0.4642, 0.4544, 0.2744], ["C", "2i", 0.4034, 0.0557, 0.9343], ["O", "2i", 0.064, 0.1283, 0.5972], ["O", "2i", 0.1649, 0.1743, 0.017], ["O", "2i", 0.241, 0.6101, 0.6668], ["O", "2i", 0.2898, 0.4902, 0.2343], ["O", "2i", 0.5024, 0.0187, 0.7537]], "relaxed_in": "r²SCAN+U+rVV10 (U = 1 eV on V)", "starting_structure": "a calculated one from the Materials Cloud three-dimensional crystals database, as copied in the data set Massive Atomic Diversity"}, "values": {"band_gap_eV": 4.06, "gap_type": "direct", "least_direct_gap_eV": 4.06, "sizes_of_the_largest_moments_within_atomic_spheres_μB": {"V": 0.72, "O": 0.11}}, "ground_state": {"method": "r²SCAN+U+rVV10", "program": "dft", "energy_above_hull_meV_per_atom": 37, "band_gap_eV": 2.46, "magnetic_order": "antiferromagnetic", "kind_of_order_is_decided_in_this_method": false}, "notes_on_the_results": {"notes": ["The remaining notes are on the crystal's structure and ground state.", "The magnetic order is undecided, since the lowest states are too close to rank with confidence.", "The gap depends on the order: in r²SCAN+U+rVV10 and on the same k-points, another state, with a net moment of 1.0 μB per formula unit, has a gap that is 0.11 eV narrower."]}, "run_times": {"this_property": ["HSE06 single point with band energies (40 atoms, 24 k-points, bands at 5 k-points, spin-polarised): 66 s on 16 vCPUs (AMD EPYC)."]}}